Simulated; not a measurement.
{"property": "energy of a planar fault", "host": "GaN", "host_structure": "wurtzite", "fault": "I1 stacking fault on (0 0 0 1)", "condition": "2×10²⁰ free holes per cm³", "series": ["The I1 stacking fault on (0 0 0 1) in wurtzite GaN, by free carriers"], "definition": "The energy is the excess over the perfect crystal, for each unit of the fault's area. The carriers have a uniform background of opposite charge in place of dopants, in the neutral crystal's lattice. The smearing weakens their binding, and a deep level can draw only on the carriers of this short cell.", "method": "r²SCAN, with plane waves and PAW, in a periodic cell of 38 atoms with no vacuum, and one fault in its 49 Å. The stacking defines the structure, so none was searched for. The atoms and the cell relaxed along the normal, keeping the threefold symmetry. The plane waves faded out smoothly about a cutoff of 510 eV, with Gaussian smearing of 0.1 eV, and energies are taken to zero width. It was relaxed on 16×16×1 (generalised) k-points, and its energy is on 32×32×2 (generalised). The DFT code's search for lower electronic states ran on each final structure, and included magnetic ones. HSE06, PBEsol and LDA repeated it as single points on r²SCAN's structures, at 480, 480 and 480 eV. The structures were scaled by 1.000 for PBEsol and 0.991 for LDA, which brings the pure host to that functional's own volume. HSE06 took the coarser mesh, and its energies add r²SCAN's change from that to the finer one. There is no spin–orbit coupling, and no vibration or temperature. Neighbours are listed out to 2.37 Å, or to 1.22 times the nearest one's distance if that is more.", "known_errors": "Against measured intrinsic, I2 and single Shockley faults in 20 semiconductors, the median error was 10% (6 mJ/m²) in r²SCAN, 11% in HSE06, 18% in PBEsol and 29% in LDA. r²SCAN missed by a factor of 1.7 to 4.6 in ZnO, where it was low, and in GaN, InN, BeO, ZnS and ZnSe, where it was high. Other stackings' energies weren't checked. Cells half as long again moved 14 faults' energies by 1.2 mJ/m² (0.5%) on average, and at most by 9 (2.5%). The effect of strain or of carriers hasn't been checked against measurements.", "fault_energy_mJ_per_m2": {"r2SCAN": 25.0, "HSE06": 34.4, "PBEsol": 20.3, "LDA": 18.7}, "agreement": "The methods agree on the sign. They span 15.7, or 64% of their mean size.", "at_the_fault_r2SCAN": {"energy_for_each_cell_of_the_plane_meV": 13.7, "area_of_that_cell_ang2": 8.78, "on_the_coarser_mesh_mJ_per_m2": 25.0, "expansion_along_the_normal_ang": 0.006, "layers_by_cubic_or_hexagonal_stacking": "hhhhhhhhhchhhhhhhhh", "nearest_inequivalent_atoms": [{"element": "N", "height_ang": -4.21, "stacking": "hexagonal", "neighbours_ang": "3 Ga at 1.947, 1 Ga at 1.952", "bader_charge_e": -1.66}, {"element": "Ga", "height_ang": -3.57, "stacking": "hexagonal", "neighbours_ang": "3 N at 1.947, 1 N at 1.952", "bader_charge_e": 1.67}, {"element": "N", "height_ang": -1.62, "stacking": "hexagonal", "neighbours_ang": "3 Ga at 1.946, 1 Ga at 1.952", "bader_charge_e": -1.66}, {"element": "Ga", "height_ang": -0.98, "stacking": "cubic", "neighbours_ang": "3 N at 1.946, 1 N at 1.954", "bader_charge_e": 1.67}, {"element": "N", "height_ang": 0.98, "stacking": "cubic", "neighbours_ang": "3 Ga at 1.947, 1 Ga at 1.954", "bader_charge_e": -1.66}, {"element": "Ga", "height_ang": 1.62, "stacking": "hexagonal", "neighbours_ang": "3 N at 1.947, 1 N at 1.952", "bader_charge_e": 1.66}, {"element": "N", "height_ang": 3.57, "stacking": "hexagonal", "neighbours_ang": "3 Ga at 1.946, 1 Ga at 1.952", "bader_charge_e": -1.67}, {"element": "Ga", "height_ang": 4.21, "stacking": "hexagonal", "neighbours_ang": "3 N at 1.946, 1 N at 1.952", "bader_charge_e": 1.67}]}, "perfect_crystal_r2SCAN": {"space_group": "P6_3mc (186)", "unstrained_cell_to_which_the_indices_refer": {"a_ang": 3.184, "b_ang": 3.184, "c_ang": 5.184, "alpha": 90.0, "beta": 90.0, "gamma": 120.0}, "bulk_modulus_at_fixed_shape_and_sites_GPa": 197, "unstrained_gap_eV": 2.37, "atoms": [{"element": "N", "neighbours_ang": "3 Ga at 1.946, 1 Ga at 1.953", "bader_charge_e": -1.66}, {"element": "Ga", "neighbours_ang": "3 N at 1.946, 1 N at 1.953", "bader_charge_e": 1.67}]}, "structure_r2SCAN": {"space_group": "R3m (160)", "cell_ang": [[3.184, 0.0, 0.0], [1.592, 2.757, 0.0], [-1.592, 0.919, 49.257]], "atoms_ang": ["Ga 0.000 0.000 -0.003", "N 1.592 2.757 1.950", "Ga 1.592 0.919 2.589", "N 1.592 0.919 4.542", "Ga 1.592 2.757 5.181", "N 1.592 2.757 7.135", "Ga 1.592 0.919 7.774", "N 1.592 0.919 9.727", "Ga 1.592 2.757 10.366", "N 1.592 2.757 12.319", "Ga 1.592 0.919 12.958", "N 1.592 0.919 14.911", "Ga 1.592 2.757 15.551", "N 1.592 2.757 17.503", "Ga 1.592 0.919 18.143", "N 1.592 0.919 20.096", "Ga 1.592 2.757 20.736", "N 1.592 2.757 22.689", "Ga 1.592 0.919 23.328", "N 1.592 0.919 25.281", "Ga 0.000 1.838 25.924", "N 0.000 1.838 27.876", "Ga 1.592 0.919 28.516", "N 1.592 0.919 30.469", "Ga 0.000 1.838 31.108", "N 0.000 1.838 33.061", "Ga 1.592 0.919 33.701", "N 1.592 0.919 35.654", "Ga 0.000 1.838 36.293", "N 0.000 1.838 38.246", "Ga 1.592 0.919 38.885", "N 1.592 0.919 40.838", "Ga 0.000 1.838 41.477", "N 0.000 1.838 43.430", "Ga 1.592 0.919 44.069", "N 1.592 0.919 46.022", "Ga 0.000 1.838 46.661", "N 0.000 1.838 48.615"]}, "run_times": ["r²SCAN relaxation of the perfect crystal, in the DFT code (4 atoms): 12 s on 8 vCPUs (AMD EPYC).", "r²SCAN relaxation of a fault, with single points of it and of the perfect crystal, in the DFT code (38 atoms): 353 s on 16 vCPUs (AMD EPYC).", "HSE06 single points on r²SCAN's structures, in the DFT code (38 atoms): 46 s on one H200.", "PBEsol search for the perfect crystal's volume, in the DFT code (4 atoms): 4 s on 8 vCPUs (AMD EPYC).", "PBEsol single points on r²SCAN's structures, in the DFT code (38 atoms): 139 s on 32 vCPUs (AMD EPYC).", "LDA search for the perfect crystal's volume, in the DFT code (4 atoms): 4 s on 8 vCPUs (AMD EPYC).", "LDA single points on r²SCAN's structures, in the DFT code (38 atoms): 115 s on 32 vCPUs (AMD EPYC)."]}